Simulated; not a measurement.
{"conductor": "NiSi2 (fluorite)", "grain_boundary": "asymmetric 51.7° boundary (6 -8 5)/(2 0 -1) (Σ25)", "series": ["Asymmetric high-angle grain boundaries in NiSi2 (fluorite)", "The asymmetric 51.7° boundary (6 -8 5)/(2 0 -1) (Σ25) in cubic conductors"], "method_of_the_energies": "Plane-wave PAW DFT in our DFT code, at 0 K, without vibrations or spin–orbit coupling. The periodic cell has 408 atoms, and two boundaries about 17 Å apart, which an inversion makes alike. r²SCAN relaxed its atoms (to 0.015 eV/Å, on a coarser mesh, and without the program's test for saddles) and its third vector. The energies are single points on a mesh of 14 k-points in the whole zone, in a single layer along the normal, with a Gaussian smearing of 0.15 eV extrapolated to none, and with the search for lower electronic states on. Those in PBEsol and RPBE are on r²SCAN's structures, scaled evenly to each method's own bulk volume. The plane waves fade out smoothly around 480 eV in r²SCAN, 450 eV in PBEsol and 450 eV in RPBE. The boundary's energy is the excess over the perfect crystal, on the same k-points in the plane, so that much of their error cancels.", "method_of_the_resistance": "Landauer transmission at zero bias between two semi-infinite perfect crystals, from plane-wave PAW DFT in our DFT code, in r²SCAN, PBEsol and LAK (the meta-GGA of Lebeda, Aschebrock and Kümmel), all on one structure. The junction's potential comes from a slab of 582 atoms, with about 15 Å or more of each crystal, k-points that span 38 Å or more, a Gaussian smearing of 0.1 eV and no search for lower electronic states. Each crystal's potential comes from a bulk run of its own. The plane waves fade out smoothly around 480 eV in r²SCAN, 360 eV in PBEsol and 570 eV in LAK. The conductance per area, G, is averaged over the electrons' energies at 300 K, with the atoms at rest, and is summed over 32 inequivalent k-points in r²SCAN, on a fixed mesh of 10×6. With G₁ and G₂ the perfect crystals' ballistic conductances, the specific resistance is 1/G − (1/G₁ + 1/G₂)/2, a formula that takes the arriving electrons' directions to be randomised. 1 fΩ m² is 10⁻¹⁵ Ω m². The junction is one boundary of the periodic cell, cut midway to the next on each side, and not relaxed again. The program's second, refined self-consistent run was left out.", "structure_found_by": "Learned potentials only proposed the structures. 4 independent searches, and one more from their best, made 4,302 trials on the learned PET-MAD-XS, many with annealing, that varied the grains' slide and the boundary's number of atoms, and exchanged unlike atoms, at the crystal's own composition. The learned PET-MAD ranked the best, and another learned potential annealed the lowest again. r²SCAN relaxed 26 candidates, and this is the lowest that ended soundly, as the relaxation's mesh ranked them. No larger repeat was tried, and the search kept the boundary to a layer about 10 Å thick.", "tests": "These tests began from our usual meshes, which have a single layer of k-points along the normal. We tested one randomly drawn high-angle boundary in each of nine conductors, in r²SCAN. Grains about 1.7 times as thick changed the energy by at most 3%. Outside MoSi2, they changed the resistance by 4% in Cu and by under 2% in the rest. In six, 18 Å of each crystal in place of 11, and a finer sum over k-points, each changed the resistance by under 1%. MoSi2's changed by 7% with a longer slab and by 2% with a finer sum. Searches twice as long, from other seeds, changed the energy by at most 1.9% for eight boundaries in elemental metals and eight in compounds, but two of their resistances by 5 and 9%. For one boundary each in CoAl, RhAl, IrAl, NiSi and NiSi2, 22 Å of each crystal in place of 15 changed the resistance by at most 0.4%, though a crystal's potential had strayed by up to 0.5 eV. On 15 ordered grain boundaries in 11 conductors, 25 Å of each crystal in the slab changed the resistance by at most 0.5%. As a second code, SIESTA with TBtrans repeated 21 of our smaller general boundaries and faults in PBEsol, on the same structures and by the same formula. Of those, 9 had guests, and all were drawn at random. Our DFT code's whole resistance differed from SIESTA's by a median 0.9%, and by at most 19%.", "lab_check": "We found no usable measurement of the resistance of a boundary or fault in such a compound. On elemental metals' clean boundaries this method missed its lab check, as in earlier studies, since real polycrystals resisted up to several times as much. These energies haven't been compared with measurements.", "geometry": {"chosen": "At random, from the boundaries with unlike planes on the two sides that fit a small periodic cell, are turned by over 15° and lie over 10° from a symmetric one, leaving out those near Σ3 to Σ11. It stands for a general boundary, but isn't a draw from a real film's.", "lower grain": {"plane": "(6 -8 5)", "along_x": "[3 1 -2]"}, "upper grain": {"plane": "(2 0 -1)", "along_x": "[-1 3 -2]"}, "disorientation_deg": 51.7, "that_smallest_equivalent_rotation's_axis_from_the_boundary's_normal_deg": 59, "sigma": 25, "largest_strain_of_either_grain_in_the_plane_percent": 0.0, "r²SCAN_lattice_constants_A": [5.386, 5.386, 5.386]}, "energy_J_m2": {"r²SCAN": 1.08, "PBEsol": 1.05, "RPBE": 0.91}, "resistance": {"r²SCAN": {"specific_resistance_fOhm_m2": 3.09, "conductance_per_fOhm_m2": 0.2037, "perfect_crystal's_ballistic_conductance_per_fOhm_m2": {"lower grain": 0.568, "upper grain": 0.533}, "percent_of_channels_reflected": {"lower grain": 64.2, "upper grain": 61.8}, "percent_that_must_reflect_for_want_of_a_channel_at_the_same_wavevector_of_this_cell": {"lower grain": 8.0, "upper grain": 2.0}, "change_in_the_resistance_on_every_other_k_point_percent": 2.8}, "PBEsol": {"specific_resistance_fOhm_m2": 2.59, "conductance_per_fOhm_m2": 0.2331, "perfect_crystal's_ballistic_conductance_per_fOhm_m2": {"lower grain": 0.605, "upper grain": 0.572}, "percent_of_channels_reflected": {"lower grain": 61.5, "upper grain": 59.2}, "percent_that_must_reflect_for_want_of_a_channel_at_the_same_wavevector_of_this_cell": {"lower grain": 8.0, "upper grain": 2.0}, "change_in_the_resistance_on_every_other_k_point_percent": 0.0}, "LAK": {"specific_resistance_fOhm_m2": 3.44, "conductance_per_fOhm_m2": 0.1876, "perfect_crystal's_ballistic_conductance_per_fOhm_m2": {"lower grain": 0.547, "upper grain": 0.515}, "percent_of_channels_reflected": {"lower grain": 65.7, "upper grain": 63.6}, "percent_that_must_reflect_for_want_of_a_channel_at_the_same_wavevector_of_this_cell": {"lower grain": 9.0, "upper grain": 3.0}, "change_in_the_resistance_on_every_other_k_point_percent": 0.7}}, "its_range_across_methods_as_percent_of_their_mean": 28.1, "resistivity_that_one_such_boundary_across_a_line_every_10_nm_would_add_uOhm_cm": {"r²SCAN": 30.9, "PBEsol": 25.9, "LAK": 34.4}, "resistance_over_that_of_a_wall_that_scatters_every_electron_at_random": {"r²SCAN": 1.7, "PBEsol": 1.5, "LAK": 1.8}, "copper_by_the_same_methods": {"of": "the same boundary", "specific_resistance_fOhm_m2": {"r²SCAN": 0.184, "PBEsol": 0.184, "LAK": 0.189}, "this_one's_over_that": {"r²SCAN": 17, "PBEsol": 14, "LAK": 18}}, "another_form_of_this_boundary": {"about": "In r²SCAN, the highest form on which one of the searches ended, as the relaxation's mesh ranked them.", "energy_J_m2": 1.14, "specific_resistance_fOhm_m2": 3.41}, "the_boundary": {"about": "In r²SCAN, against the perfect crystal with as many atoms. An atom is disturbed if its dozen or so nearest neighbours lie, as a root mean square, over 0.23 Å from their places on either side, where one of the wrong element counts as missing.", "repeat's_area_A2": 162.2, "excess_volume_A3_per_A2": 0.34, "disturbed_atoms_per_nm2": 53.6, "thickness_of_their_layer_A": 7.9, "change_in_pairs_within_2.51_A_per_nm2": {"Si–Si": 9.9, "Si–Ni": -14.8, "Ni–Ni": 0.6}, "shortest_distances_A": {"Si–Si": {"here": 2.33, "in_the_bulk": 2.69}, "Si–Ni": {"here": 2.19, "in_the_bulk": 2.33}, "Ni–Ni": {"here": 2.49, "in_the_bulk": 3.81}}, "roomiest_hole's_distance_to_its_atoms_A": {"here": 2.4, "in_the_bulk": 2.33}}, "structure": {"repeat_in_the_plane_A": [[10.0765, 0.0, 0.0], [1.4395, 16.094, 0.0]], "lower_crystal": {"fills_the_heights_below_A": -0.06, "vectors_A": [[-10.0765, 0.0, 0.0], [-1.4395, -16.094, 0.0], [3.5987, -1.2231, 0.2409]], "atoms_A": [["Ni", 3.239, -2.543, -1.084], ["Si", 3.959, -0.354, -0.723], ["Si", 5.398, 4.024, 0.0]]}, "atoms_between_A": [["Si", 5.403, 4.023, -0.005], ["Si", 6.113, 12.071, 0.005], ["Ni", 2.532, 7.413, 0.152], ["Si", 9.711, 10.861, 0.203], ["Si", 8.99, 2.801, 0.242], ["Ni", 6.124, 6.215, 0.351], ["Si", 3.235, 9.614, 0.465], ["Si", 2.523, 1.573, 0.504], ["Ni", 9.704, 4.986, 0.632], ["Si", 6.107, 0.351, 0.693], ["Si", 6.838, 8.404, 0.714], ["Ni", 3.262, 3.751, 0.869], ["Si", 10.423, 7.184, 0.938], ["Si", 11.157, 15.223, 0.961], ["Ni", 6.828, 2.534, 1.066], ["Si", 4.683, 14.025, 1.218], ["Si", 3.985, 5.937, 1.23], ["Ni", 0.342, 1.316, 1.313], ["Si", 8.263, 12.789, 1.422], ["Si", 7.535, 4.726, 1.459], ["Ni", 3.978, 0.122, 1.616], ["Si", 1.805, 11.547, 1.671], ["Si", 1.086, 3.493, 1.675], ["Ni", 8.992, 14.975, 1.77], ["Si", 5.395, 10.345, 1.923], ["Si", 4.701, 2.306, 2.005], ["Ni", 2.513, 13.739, 2.049], ["Si", 8.989, 9.117, 2.144], ["Si", 8.262, 1.069, 2.167], ["Ni", 6.111, 12.539, 2.292], ["Si", 3.234, 15.937, 2.381], ["Si", 2.532, 7.857, 2.434], ["Ni", 9.712, 11.304, 2.488], ["Si", 6.134, 6.679, 2.639], ["Si", 6.856, 14.723, 2.676], ["Ni", 3.238, 10.045, 2.739], ["Si", 10.415, 13.494, 2.871], ["Si", 9.696, 5.432, 2.918], ["Ni", 6.841, 8.88, 2.987], ["Si", 3.949, 12.24, 3.106], ["Si", 3.277, 4.203, 3.167], ["Ni", 10.411, 7.625, 3.207], ["Si", 7.558, 11.064, 3.371], ["Si", 6.823, 3.005, 3.377], ["Ni", 4.016, 6.377, 3.514], ["Si", 1.07, 9.804, 3.564], ["Si", 0.341, 1.783, 3.594], ["Ni", 7.513, 5.189, 3.74], ["Si", 4.692, 8.576, 3.849], ["Si", 3.985, 0.588, 3.906], ["Ni", 1.098, 3.937, 3.937], ["Si", 8.989, 15.442, 4.069], ["Si", 8.255, 7.375, 4.093], ["Si", 1.81, 6.132, 4.245], ["Si", 2.495, 14.201, 4.327], ["Ni", 4.714, 2.775, 4.353], ["Ni", 8.26, 1.54, 4.436], ["Si", 6.119, 13.006, 4.583], ["Ni", 1.783, 0.307, 4.633], ["Si", 9.703, 11.773, 4.784], ["Si", 5.414, 4.953, 4.796], ["Si", 9.006, 3.742, 4.799], ["Ni", 6.882, 15.192, 4.974], ["Si", 3.246, 10.506, 5.02], ["Si", 2.527, 2.5, 5.093], ["Ni", 10.398, 13.952, 5.143], ["Si", 6.839, 9.345, 5.289], ["Ni", 3.928, 12.682, 5.37], ["Si", 6.143, 1.287, 5.441], ["Si", 9.691, 0.033, 5.492], ["Si", 10.406, 8.047, 5.53], ["Si", 4.672, 14.878, 5.639], ["Ni", 7.556, 11.558, 5.644], ["Ni", 1.089, 10.279, 5.805], ["Si", 4.086, 6.835, 5.858], ["Si", 7.524, 5.681, 6.082], ["Ni", 4.709, 9.055, 6.101], ["Si", 8.273, 13.709, 6.151], ["Si", 1.753, 12.483, 6.23], ["Si", 1.131, 4.474, 6.235], ["Ni", 8.229, 7.856, 6.315], ["Ni", 1.909, 6.605, 6.409], ["Si", 5.4, 11.243, 6.503], ["Si", 9.001, 10.004, 6.623], ["Si", 8.263, 2.037, 6.718], ["Si", 4.755, 3.226, 6.741], ["Si", 2.539, 8.767, 6.875], ["Si", 1.776, 0.785, 6.916], ["Ni", 9.042, 4.274, 7.0], ["Ni", 5.423, 5.429, 7.245], ["Si", 6.889, 15.628, 7.317], ["Ni", 2.536, 2.92, 7.373], ["Si", 6.19, 7.707, 7.461], ["Si", 10.316, 14.423, 7.491], ["Si", 3.893, 13.171, 7.662], ["Ni", 9.698, 0.49, 7.708], ["Si", 9.54, 6.489, 7.714], ["Ni", 6.21, 1.703, 7.76], ["Ni", 4.65, 15.349, 7.772], ["Si", 3.113, 5.167, 7.968], ["Si", 0.295, 2.764, 8.007], ["Si", 7.472, 11.947, 8.051], ["Si", 1.121, 10.717, 8.059], ["Si", 7.102, 3.899, 8.192], ["Si", 4.695, 9.506, 8.379], ["Si", 3.953, 1.338, 8.404], ["Ni", 1.724, 12.986, 8.459], ["Ni", 8.175, 14.104, 8.475], ["Si", 1.609, 7.066, 8.585], ["Si", 2.553, 15.081, 8.683], ["Ni", 5.295, 11.719, 8.746], ["Si", 8.998, 10.314, 8.988], ["Si", 7.561, 0.171, 9.024], ["Si", 5.952, 13.925, 9.045], ["Ni", 2.496, 9.159, 9.1], ["Si", 5.898, 6.039, 9.439], ["Si", 3.048, 11.403, 9.496], ["Si", 8.428, 8.022, 9.503], ["Si", 2.007, 3.289, 9.645], ["Si", 9.602, 1.451, 9.786], ["Ni", 6.11, 8.348, 9.915], ["Ni", 7.435, 2.357, 10.087], ["Ni", 10.653, 11.531, 10.155], ["Ni", 1.852, 5.463, 10.2], ["Ni", 4.699, 15.346, 10.266], ["Si", 8.552, 12.515, 10.485], ["Si", 10.78, 13.861, 10.544], ["Si", 6.218, 10.71, 10.575], ["Si", 7.619, 4.612, 10.632], ["Si", 9.694, 5.996, 10.674], ["Si", 3.343, 1.492, 10.739], ["Si", 5.351, 2.896, 10.804], ["Si", 4.013, 9.186, 10.839], ["Si", 1.832, 7.733, 10.87], ["Si", 2.579, 15.739, 10.918], ["Ni", 8.63, 14.803, 11.027], ["Ni", 1.101, 1.893, 11.411], ["Ni", 4.154, 11.468, 11.433], ["Ni", 5.437, 5.087, 11.441], ["Ni", 9.723, 8.172, 11.498], ["Si", 6.881, 0.918, 11.789], ["Si", 7.565, 8.89, 11.791], ["Si", 6.324, 15.367, 11.807], ["Si", 4.133, 13.786, 11.865], ["Si", 8.947, 2.577, 11.887], ["Si", 5.419, 7.305, 11.891], ["Si", 3.29, 5.724, 11.925], ["Si", 1.961, 12.047, 11.935], ["Si", 1.097, 4.174, 11.936], ["Si", 9.866, 10.429, 11.944], ["Ni", 7.687, 11.223, 12.348], ["Ni", 1.902, 14.309, 12.559], ["Ni", 4.745, 1.51, 12.607], ["Ni", 9.025, 4.727, 12.644], ["Ni", 3.297, 7.974, 12.662], ["Si", 7.726, 13.493, 12.868], ["Si", 9.823, 15.032, 12.979], ["Si", 5.592, 11.857, 13.103], ["Si", 6.889, 5.409, 13.149], ["Si", 4.745, 3.776, 13.157], ["Si", 0.428, 0.524, 13.167], ["Si", 2.578, 2.162, 13.169], ["Si", 3.347, 10.222, 13.182], ["Si", 1.119, 8.572, 13.209], ["Si", 9.04, 6.938, 13.22], ["Ni", 8.345, 1.191, 13.662], ["Ni", 5.594, 14.098, 13.697], ["Ni", 6.879, 7.696, 13.703], ["Ni", 2.577, 4.4, 13.756], ["Ni", 1.189, 10.819, 13.813], ["Si", 9.088, 11.489, 14.216], ["Si", 6.954, 9.943, 14.221], ["Si", 3.4, 14.665, 14.277], ["Si", 6.215, 1.845, 14.317], ["Si", 4.058, 0.213, 14.325], ["Si", 1.187, 13.069, 14.325], ["Si", 2.587, 6.631, 14.359], ["Si", 10.508, 5.038, 14.37], ["Si", 8.342, 3.422, 14.371], ["Si", 4.761, 8.286, 14.378], ["Ni", 9.081, 13.745, 14.802], ["Ni", 1.879, 0.822, 14.932], ["Ni", 4.817, 10.549, 14.935], ["Ni", 6.193, 4.099, 14.956], ["Ni", 10.512, 7.265, 15.033], ["Si", 9.098, 15.982, 15.454], ["Si", 4.836, 12.797, 15.472], ["Si", 9.799, 1.503, 15.489], ["Si", 6.971, 14.394, 15.496], ["Si", 6.194, 6.355, 15.507], ["Si", 8.338, 7.946, 15.515], ["Si", 1.882, 3.088, 15.534], ["Si", 4.032, 4.711, 15.541], ["Si", 2.649, 11.14, 15.561], ["Si", 10.54, 9.53, 15.578], ["Ni", 8.363, 10.208, 16.062], ["Ni", 2.674, 13.396, 16.119], ["Ni", 5.527, 0.554, 16.123], ["Ni", 4.041, 6.947, 16.147], ["Ni", 9.825, 3.737, 16.173], ["Si", 10.557, 14.058, 16.619], ["Si", 8.394, 12.462, 16.632], ["Si", 3.35, 1.149, 16.697], ["Si", 4.066, 9.21, 16.711], ["Si", 2.635, 15.635, 16.714], ["Si", 7.66, 4.401, 16.724], ["Si", 6.229, 10.826, 16.727], ["Si", 5.506, 2.793, 16.74], ["Si", 1.901, 7.575, 16.806], ["Si", 9.814, 5.978, 16.818]], "upper_crystal": {"fills_the_heights_above_A": 17.02, "vectors_A": [[4.3185, 3.2188, 0.0], [-1.4395, 6.4376, 0.0], [-0.7198, -3.5407, 1.2044]], "atoms_A": [["Ni", 6.227, 4.063, 14.912], ["Si", 6.227, 6.316, 15.514], ["Si", 6.227, 10.823, 16.719]]}}, "run_times": ["r²SCAN relaxation of the bulk, in our DFT code (3 atoms): 10 s on 16 vCPUs (AMD EPYC).", "search for the boundary's low forms, on the learned potentials PET-MAD-XS and PET-MAD, 5 runs: 9,206 to 11,172 s each on 32 vCPUs (AMD EPYC).", "anneals by molecular dynamics, and relaxations with a learned potential, and not DFT, 3 runs (369 to 408 atoms): 567 to 938 s each on one shared H100.", "r²SCAN relaxation of a form of the boundary, in our DFT code, 14 runs (369 to 387 atoms): 234 to 1,183 s each on 16 vCPUs (AMD EPYC, AMD EPYC 9755, AMD EPYC 9R45, Intel Xeon, Intel Xeon 6975P-C).", "r²SCAN single points of the grains' perfect crystals, in our DFT code (3 atoms): 10 s on 16 vCPUs (Intel Xeon 6975P-C).", "r²SCAN relaxation of a form of the boundary, in our DFT code, 12 runs (408 atoms): 14 to 23 s each on one H100.", "r²SCAN single point of the bicrystal, in our DFT code, 2 runs (387 to 408 atoms): 87 to 88 s each on one H100.", "r²SCAN single points of the grains' perfect crystals, in our DFT code (3 atoms): 12 s on one H100.", "PBEsol relaxation of the bulk, in our DFT code (3 atoms): 11 s on one H200.", "PBEsol single point of the bicrystal, in our DFT code (408 atoms): 41 s on one H100.", "PBEsol single points of the grains' perfect crystals, in our DFT code (3 atoms): 10 s on one H100.", "RPBE relaxation of the bulk, in our DFT code (3 atoms): 7 s on one H200.", "RPBE single point of the bicrystal, in our DFT code (408 atoms): 43 s on one H100.", "RPBE single points of the grains' perfect crystals, in our DFT code (3 atoms): 20 s on one H100.", "r²SCAN transmission in our DFT code, 2 runs (572 to 582 atoms): 590 s each on one H100.", "PBEsol transmission in our DFT code (582 atoms): 271 s on one H100.", "LAK transmission in our DFT code (582 atoms): 888 s on one H100."]}